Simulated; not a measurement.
{"formula": "ScCoIrSi2", "space_group": "I-4m2", "property": "electric field gradients and quadrupole couplings", "method": {"name": "r²SCAN", "program": "dft", "known_error": "These runs use's own PAW data, which differ from the ground state's."}, "notes": ["The gradients are for atoms at rest. Vzz is the tensor's principal value of largest size. A coupling is the size of eQVzz/h, for the isotope's tabulated quadrupole moment Q (Stone, IAEA, INDC(NDS)-0833, 2021).", "Spin–orbit coupling is left out, which can move the gradients at and beside Ir. In our tests it moved some heavy elements' by next to nothing, and Bi's in Bi₂Se₃ by over half.", "The remaining notes are on the crystal's structure and ground state.", "r²SCAN puts the magnetic metals Cr, Fe and Co too low in energy beside many of their compounds, so one that has been made can seem unstable, most of all where that element is among its competing phases."], "caution": "Some of these results are doubtful; see the notes after them.", "structure": {"cell": {"a": 3.874, "c": 9.724}, "sites": [["Sc", "2a", 0, 0, 0], ["Co", "2c", 0, 0.5, 0.25], ["Ir", "2d", 0, 0.5, 0.75], ["Si", "4e", 0, 0, 0.3793]], "relaxed_in": "r²SCAN", "starting_structure": "a calculated one from the Open Quantum Materials Database"}, "values": {"sites": {"Sc": {"Vzz_1e21_V_per_m2": -1.36, "asymmetry": 0.0, "isotope": "45Sc", "quadrupole_coupling_size_MHz": 7.24, "highest_NQR_line_MHz": 1.55}, "Co": {"Vzz_1e21_V_per_m2": -2.1, "asymmetry": 0.0, "isotope": "59Co", "quadrupole_coupling_size_MHz": 21.3, "highest_NQR_line_MHz": 4.57}, "Ir": {"Vzz_1e21_V_per_m2": 3.53, "asymmetry": 0.0, "Vzz_axis": "along c", "isotope": "191Ir", "quadrupole_coupling_size_MHz": 69.7, "highest_NQR_line_MHz": 34.9}, "Si": {"Vzz_1e21_V_per_m2": -0.89, "asymmetry": 0.64}}}, "ground_state": {"method": "r²SCAN", "program": "dft", "energy_above_hull_meV_per_atom": 45, "magnetic_order": "none"}, "notes_on_the_results": {"notes": ["By Löwdin's projections in the DFT code, Ir's d orbitals hold 8.15 electrons, and dxy + dx²−y² − (dxz + dyz)/2 − dz² is −0.07, with z along the axis of Vzz. These counts move charge from anions to cations, so they compare only between sites with like neighbours, and to about 0.03 electron. A positive imbalance makes Vzz more positive, but uneven p orbitals, which aren't counted, often outweigh it.", "The gradient at Ir is less sure than the known error says.", "At Sc, Co and Si, a coarser mesh of k-points may change the gradient by up to a quarter, or by 0.04 × 10²¹ V/m² where it is small."]}, "run_times": {"this_property": ["r²SCAN single point with electric field gradients (5 atoms, 5,400 k-points): 72 s on 4 vCPUs (Intel Xeon).", "r²SCAN single point with electric field gradients on a coarser k-mesh as a check (5 atoms, 3,087 k-points): 38 s on 4 vCPUs (Intel Xeon).", "r²SCAN single point (5 atoms, 1,200 k-points): 19 s on 4 vCPUs (AMD EPYC).", "Together these used 8.6 vCPU-minutes."]}}